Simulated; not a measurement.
{"formula": "BaMgRhZn2", "space_group": "P4/mmm", "property": "relaxed structure and formation energy", "method": {"name": "r²SCAN", "program": "dft", "known_error": "On alloys and other crystals with few anions or none in our tests, it missed measured formation enthalpies by 0.05 eV per atom and volumes by 1.5% on average. Its competing phases and elements may have used any of our builds. Put on one zero, their energies agreed within 0.13 meV per atom in nine of ten, but about one magnetic run in fifty ended in another state."}, "notes": ["A learned potential took the relaxation's first steps, and DFT finished it. No distortion of lower symmetry was looked for, except any that an order of spins or orbitals brings, so the crystal may be unstable against one.", "The hull is built from a list of measured and predicted phases of these elements, in the same method. Most of those were relaxed by a learned potential and then loosely by DFT, which in a few left the potential's cell as it was.", "In our tests the cohesive energies of 22 transition metals missed by 0.4 eV per atom on average, and a compound carries its elements' errors in proportion.", "The states at the Fermi level are averaged over about 0.1 eV.", "The formation energy is relative to bcc Ba, hcp Mg, fcc Rh and hcp Zn.", "Our list of phases has no other structure of this formula, so none was compared."], "values": {"formation_energy_eV_per_atom": -0.332, "energy_above_hull_meV_per_atom": 48, "cohesive_energy_eV_per_atom": 2.76, "band_gap_eV": 0.0, "states_at_fermi_level_per_eV_per_atom": 0.56, "unenhanced_sommerfeld_coefficient_mJ_per_K2_per_mol_of_atoms": 1.31, "density_g_per_cm3": 5.47, "volume_Å3_per_atom": 24.02, "magnetic_order": "none", "dimensions_of_bonding": 3, "is_polar": false, "nearest_neighbours_Å": {"Mg–Rh": 2.46, "Rh–Zn": 2.47, "Ba–Zn": 3.49}, "neighbours": {"Ba": "8 Zn at 3.49 Å and 4 Mg at 3.49 Å [cuboctahedron]", "Mg": "2 Rh at 2.46 Å (180° apart), 8 Zn at 3.49 Å and 4 Ba at 3.49 Å", "Rh": "2 Mg at 2.46 Å and 4 Zn at 2.47 Å", "Zn": "2 Rh at 2.47 Å (180° apart), 4 Ba at 3.49 Å, 4 Mg at 3.49 Å and 4 Zn at 3.49 Å"}, "lowest_mixture_of_other_formulas": [{"formula": "Mg2RhZn3", "space_group": "R-3m", "share_of_atoms": 0.6, "formation_energy_eV_per_atom": -0.399, "structure_is_from": "Alexandria"}, {"formula": "Ba2RhZn", "space_group": "P6_3/mmc", "share_of_atoms": 0.4, "formation_energy_eV_per_atom": -0.351, "structure_is_from": "OQMD"}], "energy_above_that_mixture_meV_per_atom": 48}, "structure": {"cell": {"a": 4.939, "c": 4.924}, "sites": [["Ba", "1a", 0, 0, 0], ["Mg", "1c", 0.5, 0.5, 0], ["Rh", "1d", 0.5, 0.5, 0.5], ["Zn", "2e", 0, 0.5, 0.5]], "relaxed_in": "r²SCAN", "before_relaxation": {"source": "a calculated one from the Alexandria database", "space_group": "P4/mmm", "cell": {"a": 4.99, "c": 4.959}, "sites": [["Ba", "1a", 0, 0, 0], ["Mg", "1c", 0.5, 0.5, 0], ["Rh", "1d", 0.5, 0.5, 0.5], ["Zn", "2e", 0, 0.5, 0.5]]}}, "notes_on_the_results": {"notes": ["No lower state came from starting with parallel spins."]}, "run_times": {"relaxation_and_ground_state": ["The learned potential PET-MAD, first guess at the structure, which DFT may not use (5 atoms): 11 s on 4 vCPUs (AMD EPYC).", "r²SCAN single point, 5 runs (5 atoms): from 6 s (250 k-points, light settings) to 10 s (686 k-points) on 4 vCPUs (AMD EPYC), summing to 42 s.", "r²SCAN relaxation, 2 runs (5 atoms): 15 s (320 k-points, 5 steps) and 19 s (686 k-points, 4 steps) on 4 vCPUs (AMD EPYC).", "r²SCAN single point with band energies (5 atoms, 360 k-points, bands at 186 k-points): 11 s on 4 vCPUs (AMD EPYC).", "Together these used 6.5 vCPU-minutes."]}}